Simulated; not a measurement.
{"formula": "Sc2ZrAl", "space_group": "I4/mmm", "property": "relaxed structure and formation energy", "method": {"name": "r²SCAN", "program": "dft", "known_error": "On alloys and other crystals with few anions or none in our tests, it missed measured formation enthalpies by 0.05 eV per atom and volumes by 1.5% on average. Its competing phases and elements may have used any of our builds. Put on one zero, their energies agreed within 0.13 meV per atom in nine of ten, but about one magnetic run in fifty ended in another state."}, "notes": ["A learned potential took the relaxation's first steps, and DFT finished it. No distortion of lower symmetry was looked for, except any that an order of spins or orbitals brings, so the crystal may be unstable against one.", "The hull is built from a list of measured and predicted phases of these elements, in the same method. Most of those were relaxed by a learned potential and then loosely by DFT, which in a few left the potential's cell as it was.", "In our tests the cohesive energies of 22 transition metals missed by 0.4 eV per atom on average, and a compound carries its elements' errors in proportion.", "The states at the Fermi level are averaged over about 0.1 eV.", "The formation energy is relative to hcp Sc (ferromagnetic in r²SCAN, unlike the real metal; the moments lower that metal by about 40 meV per Sc atom), ω-Zr (lower in r²SCAN than its usual form) and fcc Al.", "Our list of phases has no other structure of this formula, so none was compared."], "caution": "Some of these results are doubtful; see the notes after them.", "values": {"formation_energy_eV_per_atom": -0.225, "energy_above_hull_meV_per_atom": 75, "cohesive_energy_eV_per_atom": 4.56, "band_gap_eV": 0.0, "states_at_fermi_level_per_eV_per_atom": 1.06, "unenhanced_sommerfeld_coefficient_mJ_per_K2_per_mol_of_atoms": 2.49, "density_g_per_cm3": 4.03, "volume_Å3_per_atom": 21.42, "magnetic_order": "antiferromagnetic", "kind_of_order_is_decided_in_this_method": true, "net_moment_μB_per_formula_unit": 0.0, "dimensions_of_bonding": 3, "is_polar": false, "nearest_neighbours_Å": {"Sc–Sc": 3.03, "Zr–Al": 3.03}, "neighbours": {"Sc": "4 Sc at 3.03 Å, 4 Zr at 3.17 Å and 4 Al at 3.17 Å [cuboctahedron]", "Zr": "4 Al at 3.03 Å and 8 Sc at 3.17 Å [cuboctahedron]", "Al": "4 Zr at 3.03 Å and 8 Sc at 3.17 Å [cuboctahedron]"}, "lowest_mixture_of_other_formulas": [{"formula": "Sc3Al", "space_group": "P6_3/mmc", "share_of_atoms": 0.667, "formation_energy_eV_per_atom": -0.295, "structure_is_from": "the Materials Project"}, {"formula": "Zr3Al", "space_group": "Pm-3m", "share_of_atoms": 0.333, "formation_energy_eV_per_atom": -0.309, "structure_is_from": "the Materials Project"}], "energy_above_that_mixture_meV_per_atom": 75}, "structure": {"cell": {"a": 4.286, "c": 9.327}, "sites": [["Sc", "4d", 0, 0.5, 0.25], ["Zr", "2a", 0, 0, 0], ["Al", "2b", 0, 0, 0.5]], "relaxed_in": "r²SCAN", "before_relaxation": {"source": "a calculated one from the Alexandria database", "space_group": "I4/mmm", "cell": {"a": 4.31, "c": 9.128}, "sites": [["Sc", "4d", 0, 0.5, 0.25], ["Zr", "2a", 0, 0, 0], ["Al", "2b", 0, 0, 0.5]]}}, "notes_on_the_results": {"notes": ["DFT often gives a metal weak moments that the real one lacks, so this one's may not be real."]}, "run_times": {"relaxation_and_ground_state": ["The learned potential PET-MAD, first guess at the structure, which DFT may not use (4 atoms): 12 s on 4 vCPUs (AMD EPYC).", "r²SCAN single point, 8 runs: from 6 s (4 atoms, 400 k-points, spin-polarised, light settings) to 21 s (8 atoms, 196 k-points, spin-polarised, light settings) on 4 vCPUs (Intel Xeon), summing to 95 s.", "r²SCAN single point, 2 runs (8 atoms, spin-polarised): 12 s (256 k-points, light settings) and 39 s (1,600 k-points) on 16 vCPUs (Intel Xeon).", "r²SCAN relaxation (4 atoms, 432 k-points, spin-polarised, 4 steps): 12 s on 4 vCPUs (Intel Xeon).", "r²SCAN relaxation, 2 runs (4 atoms, spin-polarised, 5 steps): 12 s (3,087 k-points) and 25 s (3,200 k-points) on 16 vCPUs.", "r²SCAN single point with band energies (8 atoms, 1,600 k-points, bands at 144 k-points, spin-polarised): 24 s on 16 vCPUs (AMD EPYC).", "Together these used 38 vCPU-minutes."]}}